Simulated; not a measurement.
{"material": "amorphous Mg₃₈Al₃₁Si₃₁ oxide", "nominal_atomic_percent": {"Al": 12.58, "Mg": 15.42, "O": 59.43, "Si": 12.58}, "how_its_cells_were_made": "The learned potential PET-MAD-S 1.6 cooled 6 melts of about 97 atoms (starting temperature 3800 to 4300 K) at 84 to 96 K/ps, with its pressure corrected to DFT's, to 45% of their starting temperature, and then to 300 K in a few ps. VASP, in r²SCAN+rVV10 without spin, then relaxed each glass's atoms and volume at 0 K. Springs kept the hot anions from pairing. So fast a quench leaves more disorder than a real glass has, and the composition may really crystallise or unmix.", "cell": "Number 5 of 6. One cell's values scatter about the glass's.", "atoms_in_the_cell": {"Al": 12, "Mg": 15, "O": 57, "Si": 12}, "structure": {"method": "A learned potential's quench, last relaxed in r²SCAN+rVV10 by our DFT code.", "cubic_cell_side_angstrom": 10.314, "positions_angstrom": {"Al": [[8.44, 4.87, 9.19], [7.5, 8.47, 5.91], [0.44, 1.16, 10.25], [8.42, 2.7, 7.06], [10.31, 2.94, 4.8], [5.93, 6.43, 8.3], [0.44, 0.49, 2.83], [3.58, 8.0, 3.99], [4.8, 3.24, 7.99], [8.61, 5.41, 5.93], [4.72, 8.35, 6.42], [3.94, 1.02, 6.97]], "Mg": [[6.66, 0.18, 7.62], [5.96, 2.33, 2.09], [7.34, 5.55, 2.79], [10.07, 6.39, 0.94], [1.53, 2.91, 7.19], [3.41, 2.89, 4.9], [7.86, 8.07, 10.26], [6.15, 8.23, 2.96], [5.05, 5.69, 5.75], [3.88, 8.62, 9.27], [2.3, 6.44, 7.75], [1.08, 5.52, 4.42], [3.2, 0.1, 1.93], [8.14, 0.83, 4.55], [10.08, 0.14, 7.14]], "O": [[8.78, 7.14, 6.19], [5.04, 3.88, 4.82], [3.24, 6.39, 1.08], [5.8, 6.51, 2.05], [1.9, 0.39, 3.87], [4.32, 9.67, 7.63], [9.6, 4.56, 4.78], [4.12, 6.85, 7.24], [1.36, 0.75, 1.34], [1.8, 4.68, 8.34], [1.14, 6.53, 6.2], [2.04, 7.92, 9.13], [9.15, 1.46, 0.53], [2.06, 0.7, 6.63], [4.17, 1.1, 5.12], [6.41, 1.05, 3.59], [5.54, 1.72, 7.52], [7.77, 8.41, 4.11], [5.04, 6.89, 9.79], [7.07, 5.29, 5.03], [8.63, 6.92, 2.17], [6.4, 7.71, 7.08], [4.85, 4.43, 0.9], [9.72, 9.41, 2.68], [6.87, 9.11, 1.4], [5.08, 7.42, 4.75], [7.54, 6.34, 9.27], [10.08, 4.89, 10.0], [1.62, 3.53, 4.93], [7.49, 2.66, 5.54], [3.98, 2.18, 1.84], [2.92, 6.29, 3.82], [10.21, 7.35, 4.27], [10.01, 2.19, 6.46], [0.49, 10.2, 9.06], [3.04, 8.83, 5.45], [3.44, 2.83, 6.92], [5.65, 4.76, 7.68], [2.15, 3.86, 0.64], [5.93, 9.65, 5.59], [9.76, 1.66, 3.74], [9.86, 7.98, 10.19], [8.1, 1.64, 8.42], [6.55, 1.33, 0.43], [0.79, 2.53, 9.17], [7.02, 3.66, 3.05], [7.66, 3.59, 10.08], [4.48, 9.87, 0.4], [4.6, 9.52, 3.3], [0.46, 9.34, 5.54], [2.5, 8.34, 2.54], [4.04, 2.76, 9.49], [8.61, 4.43, 7.45], [8.26, 10.06, 6.35], [6.79, 9.49, 9.27], [0.95, 5.94, 2.29], [10.27, 8.33, 7.6]], "Si": [[6.09, 10.02, 0.32], [0.07, 7.72, 5.99], [2.32, 6.72, 2.35], [1.16, 4.05, 9.66], [7.9, 2.01, 10.02], [4.8, 6.06, 0.87], [3.69, 3.25, 0.65], [9.15, 8.05, 3.27], [5.28, 0.22, 4.38], [0.56, 8.56, 9.08], [6.63, 3.72, 4.62], [1.94, 10.04, 5.34]]}}, "density": {"method": "The volume that VASP's r²SCAN+rVV10 gave after the learned potential's quench.", "known_error": "It was 4% from the measured density (root mean square) in 45 oxide glasses and dense films.", "g_per_cm3": 2.93}, "thermal_conductivity": {"method": "Calculated by the harmonic theory of Allen and Feldman, in r²SCAN+rVV10 without spin, by our plane-wave PAW DFT code. That relaxed the cell's atoms again at its volume, to 0.003 eV/Å, and found its force constants by perturbation theory, at 500 eV and Γ. They were interpolated to 4×4×4 wavevectors, with the long-ranged forces of the Born charges. A mode's diffusivity sums its couplings to the others by the heat flux, and we gave that sum's delta function a Gaussian's standard deviation of 1.5 meV, which is four spacings of the lower half of the modes. The modes have Bose–Einstein statistics, and the structure is frozen at every temperature. Anharmonicity, the long free paths of sound waves, any electrons' heat and a film's interfaces are left out.", "known_error": "It usually reads low, and it failed its check on films. For about 55 bulk oxide glasses at room temperature, it gave a median 0.8 of the measured value, and 0.65 to 1.1 for eight in ten. About a quarter of those were measured as diffusivities, which we multiplied by our own heat capacities. For 19 oxide and nitride films the median was 0.8 too, but that range was 0.5 to 1.6, and it predicted the changes between one laboratory's films no better than assuming none. In–Zn and In–Ga–Zn oxides read 0.45 to 0.75, and no oxide of Hf or Zr could be checked. Other temperatures are nearly unchecked, and the cold values can be much lower still, as Si₃N₄'s was at 100 K.", "at_300_k_w_per_m_k": 1.21, "along_x_y_and_z_at_300_k_w_per_m_k": [1.27, 1.26, 1.09], "by_temperature_w_per_m_k": {"100 K": 0.521, "150 K": 0.786, "200 K": 0.977, "250 K": 1.11, "300 K": 1.21, "400 K": 1.33, "500 K": 1.4, "600 K": 1.45}}, "dielectric_response": {"method": "Perturbation theory in r²SCAN+rVV10 by our DFT code, on a shifted 2×2×2 mesh, with the ions' part from the harmonic modes at Γ. One soft mode can dominate that part in a cell.", "known_error": "These weren't themselves checked against measurements. In 356 oxide cells both constants were a median 2% above those of a method in VASP, whose static constant erred by about 25% against measured oxides. That one was 1.6 to 1.8 times too high for five of nine films with much La or Zr, and only 0.4 to 0.6 of the four highest measured constants, those of Nb₂O₅, SrTa₂O₆, LaLuO₃ and a bismuth borate.", "electronic_dielectric_constant": 2.65, "static_dielectric_constant": 7.81, "mean_born_charges_e": {"Al": 2.67, "Mg": 2.05, "O": -1.75, "Si": 3.06}}, "run_times": ["r²SCAN+rVV10 relaxation, perturbation theory with a field and Allen–Feldman sums in our DFT code (96 atoms): 310 s on 16 vCPUs (AMD EPYC)."]}